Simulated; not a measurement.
{"material": "amorphous Sn₅₈Zn₄₂ oxide", "family": "amorphous oxide semiconductors", "design": {"base": "Zn", "second": "Sn", "second_percent": 58, "third": null, "third_percent": 0, "fourth": null, "fourth_percent": 0}, "nominal_atomic_percent": {"O": 61.24, "Sn": 22.48, "Zn": 16.28}, "method": "The learned potential PET-MAD-S 1.6 cooled 6 melts of about 98 atoms (starting temperature 3200 to 3500 K) at 70 to 220 K/ps, with its pressure corrected to DFT's, to 45% of their starting temperature, and then to 300 K in a few ps. r²SCAN+rVV10 then relaxed each glass's atoms and volume at 0 K. Springs kept the hot anions from pairing. So fast a quench leaves more disorder than a real glass has, and the composition may really crystallise or unmix. VASP then calculated the cells in r²SCAN+rVV10 at one k-point, without spin. A cell counts as relaxed if no force is over 0.15 eV/Å. A learned potential proposes how the ions follow a strain or a field, and directions in which it slides are pinned. That can leave one cell's modulus a fifth too high. The moduli are Voigt's averages, an upper bound. Neighbours are counted within 1.32 times the cation's usual distance to its three nearest anions, and their means are over the cations. The mean bond length averages each kind of bond's median. The formation energy is from the elements' crystals and molecules, whose runs had their own cutoff and k-meshes, with no correction. The electrons' responses are plain r²SCAN's. ε∞ is from our DFT code, by perturbation theory on a 3×3×3 mesh, with the cells as VASP had relaxed them. The ions' part of κ is VASP's, with Born charges from a finite field at one k-point. The spectrum is VASP's, of independent electrons on a 3×3×3 mesh, with the empty bands raised by HSE06's shift. Tauc's line is fitted where α is 30,000 to 200,000 per cm, and no gap is given where it ends well below the cells' lowest transitions. The index is at 633 nm, from our DFT code's ε∞, with that spectrum's dispersion.", "check_against_measurements": {"summary": "Against measurements on dense films and bulk glasses of oxides and oxynitrides, this method's mean error, and its root-mean-square error in a change, were: density 1% low and 5% (45 cases); Young's modulus 18% low and 21% (29 cases); index 1% high and 3% (34 cases); dielectric constant κ 3% low and 37% (76 cases); Tauc gap 13% low and 23% (31 cases, and 1 with no value). Over amorphous materials of all sorts, they were 1% high and 2% for 50 bond lengths, and 1% high and 13% for 53 coordination numbers. No formation energy or thermal conductivity was compared. Those cases had ε∞ from VASP's finite field at one k-point, so the index and κ with our DFT code's ε∞ haven't been compared with measurements.", "properties": {"density": {"bar": "met", "least_change_taken_as_resolved": "12%"}, "Young's modulus": {"bar": "missed, with an error in a change of 21% (23% among films), against a bar of 11% and 64% for predicting no change", "least_change_taken_as_resolved": "26%"}, "refractive index": {"bar": "missed, with an error in a change of 4.1% among films, against a bar of 3.5% and 19% for predicting no change", "least_change_taken_as_resolved": "7%"}, "dielectric constant κ": {"bar": "missed, with an error in a change of 37% (45% among films), against a bar of 15% and 90% for predicting no change", "least_change_taken_as_resolved": "57%"}, "mean bond length": {"bar": "missed, with an error in a change of 2.7% among films, against a bar of 2% and 22% for predicting no change", "least_change_taken_as_resolved": "4%"}, "mean coordination number": {"bar": "missed, with an error in a change of 13% (15% among films), against a bar of 10% and 69% for predicting no change", "least_change_taken_as_resolved": "17%"}}}, "density_g_per_cm3": {"mean": 6.371, "standard_error": 0.044, "cells": 6}, "youngs_modulus_gpa": {"mean": 120.788, "standard_error": 3.329, "cells": 6}, "refractive_index": {"mean": 2.152, "standard_error": 0.008, "cells": 4}, "static_dielectric_constant": {"mean": 16.064, "standard_error": 0.295, "cells": 4}, "mean_coordination": {"mean": 5.24, "standard_error": 0.024, "cells": 6}, "mean_bond_length_angstrom": {"mean": 2.041, "standard_error": 0.002, "cells": 6}, "formation_energy_ev_per_atom": {"mean": -1.704, "standard_error": 0.008, "cells": 6}, "reuss_lower_bound_on_youngs_modulus_gpa": 111.792, "neighbours": {"O": {"Sn": {"number": 2.124, "median_distance_angstrom": 2.062}, "Zn": {"number": 1.191, "median_distance_angstrom": 2.002}}, "Sn": {"O": {"number": 5.782, "median_distance_angstrom": 2.062}}, "Zn": {"O": {"number": 4.49, "median_distance_angstrom": 2.002}}}, "notes_on_the_results": {"remarks": ["1 of the 6 melts showed Bragg peaks at first, and ended amorphous only when cooled again, faster.", "HSE06's highest filled and lowest empty levels at Γ, which may be a defect's, lie 2.07, 2.04, 1.92, 2.14 eV apart in the cells. It puts the six levels on each side of the gap 1.19 eV further apart, on average, than r²SCAN does.", "No Tauc gap is given, since the fitted line ends below the cells' lowest transitions.", "The cells' own indices are 2.139, 2.169, 2.140, 2.161, and those cells' mean density is 6.348 g/cm³."]}, "run_times": ["r²SCAN response to a field in our DFT code, 4 runs (98 atoms): 26 to 28 s each on one H100."]}